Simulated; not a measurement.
{"formula": "Rb2PuZrTe4", "space_group": "P2/m", "property": "magnetic ground state among collinear orders", "method": {"name": "r²SCAN+rVV10", "program": "dft", "known_error": "On compounds of Ce, Yb and the actinides in our tests, it told rightly whether a magnet has a net moment or is an antiferromagnet in 29 of 41, and gave moments to 30 of 43 that have no magnetic order."}, "notes": ["The moments are spins alone, and a site's is that within a sphere whose radius is about 0.4 of its atom's shortest bond.", "A label such as Te1 counts that element's sites, in the structure's order.", "The values with spin–orbit coupling rest on a further run, with no atom moved and the spins started along c. All the others leave it out. A small change in an actinide's spin doesn't show that the coupling matters little.", "The polarisation is averaged over about 0.1 eV.", "A partly filled 5f shell has several states in r²SCAN, and a calculation can end in one that is up to 0.1 eV per atom above the lowest, with another gap and another ranking of the magnetic orders. In our tests, r²SCAN's volumes for metals with moments on plutonium ran from 6% too small to 10% too large.", "The moments on plutonium are the spins alone, without the orbital moment, which opposes the spin and is usually as large or larger. The real moments on plutonium, and their order, may be quite different, and in many such metals they vanish. With five 5f electrons plutonium's real moment is about 1 μB at most, and with six it is zero, so a larger spin here doesn't mean a larger real moment.", "r²SCAN+rVV10 can give a metal moments that are too large, or that the real one lacks, and can choose the wrong order."], "caution": "Some of these results are doubtful; see the notes after them.", "structure": {"cell": {"a": 7.624, "b": 4.386, "c": 8.874, "beta": 106.39}, "sites": [["Rb", "1a", 0, 0, 0], ["Rb", "1e", 0.5, 0.5, 0], ["Pu", "1f", 0, 0.5, 0.5], ["Zr", "1g", 0.5, 0, 0.5], ["Te", "2m", 0.2517, 0, 0.7047], ["Te", "2n", 0.2827, 0.5, 0.3027]], "relaxed_in": "r²SCAN+rVV10", "starting_structure": "a calculated one from the Alexandria database"}, "values": {"magnetic_order": "ferromagnetic", "kind_of_order_is_decided_in_this_method": false, "net_moment_μB_per_formula_unit": 6.0, "magnetisation_T": 0.25, "site_moments_μB": {"Pu": 5.13, "Zr": 0.45, "Te1": -0.06, "Te2": -0.04}, "spin_polarisation_at_fermi_level_percent": 99, "whole_band_gap_of_the_insulating_spin_eV": 1.29, "with_spin_orbit": {"sizes_of_spin_moments_μB": {"Pu": 4.89, "Zr": 0.49}, "net_spin_moment_μB_per_formula_unit": 5.85}, "without_it_on_the_same_k_points": {"sizes_of_spin_moments_μB": {"Pu": 5.13, "Zr": 0.45}, "net_spin_moment_μB_per_formula_unit": 6.0}, "list_of_orders": [{"order": "spins opposed in none of the Pu–Pu pairs at 4.38 Å, none of the Pu–Zr pairs at 4.40 Å and all of the Pu–Pu pairs at 8.88 Å", "energy_meV_per_magnetic_atom": 0.0}, {"order": "parallel spins", "energy_meV_per_magnetic_atom": 0}, {"order": "spins opposed in half of the Pu–Pu pairs at 4.38 Å, 1/4 of the Pu–Zr pairs at 4.40 Å and none of the Pu–Pu pairs at 8.88 Å (0.3 μB on Zr)", "energy_meV_per_magnetic_atom": 25}, {"order": "spins opposed in all of the Pu–Pu pairs at 4.38 Å, half of the Pu–Zr pairs at 4.40 Å and none of the Pu–Pu pairs at 8.88 Å", "energy_meV_per_magnetic_atom": 40}]}, "ground_state": {"method": "r²SCAN+rVV10", "program": "dft", "energy_above_hull_meV_per_atom": 24}, "notes_on_the_results": {"notes": ["By their coarse meshes of k-points, the list's energies can be several meV off.", "The magnetic order is undecided, since the lowest states are too close to rank with confidence. One of them has opposed spins and no net moment, and the values are for another.", "This is the lowest state found from 11 collinear starts. The list's distances and energies, per Pu or Zr atom, are from rougher runs with fewer k-points, on the structure relaxed from parallel spins. With the two compared states relaxed and with the full k-points, the best other state lies within 0.1 meV per Pu or Zr atom of it. The list leaves out further states, from +44 up.", "It is a half-metal, with its gap in the minority spin. DFT can miss strong correlation in the 5f bands of plutonium, so the real states at the Fermi level may be quite different."]}}